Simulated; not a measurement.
{"formula": "RbMnUTe3", "space_group": "P2_1/m", "property": "orbital make-up of the electronic states", "method": {"name": "r²SCAN+rVV10, with Löwdin's projections of the states", "program": "our DFT code", "known_error": "In our tests on 61 crystals, our DFT code and VASP agreed within 0.05 eV on a centre and 1 point on a share nine times in ten, but another choice of orbitals often changes a share by 10 to 60% of itself, and typically moves a centre by 0.1 eV, or by 0.3 for an early metal's d and 0.7 for a metal's p."}, "notes": ["Our DFT code projects the states on free atoms' orbitals, made orthogonal by Löwdin's method, and our own script averages over energy, so counts and shares are approximate.", "A shell's centre is the mean energy of the middle 80% of its filled states, over all its element's atoms, and its marks are the means around their 10% and 90% points. Its count includes its share of the bonds, so a formally empty shell has one too.", "Energies are from the valence-band top, and states are counted down to −12 eV, or −17 for Rb 4p, U 6d, Te 5s and Te 5p. A shell may have gaps between its marks, so its centre is a mean and needn't be a level. Weight in a distant band can pull a mark far out, and the centre too.", "In reality the 5f states of U are much changed by spin–orbit coupling and by correlation, which are left out, so their figures are only a rough guide.", "The shares of the highest filled and the lowest empty state are means over any states that are degenerate with them. Those within 0.3 eV can differ, since a flatter band nearby can outweigh that state.", "The rest of the states lies in shells that aren't named, such as most elements' outer s, or in no orbital, as between the atoms. Most metals' empty p shells aren't projected on, so their neighbours' counts and shares take in part of that weight.", "The d shell of U is wide enough to take in part of the neighbours' states, so its weight in the filled states can be too high.", "These states are calculated without spin–orbit coupling, which would split Rb 4p and Te 5p.", "The remaining notes are on the crystal's structure and ground state.", "A partly filled 5f shell has several states in r²SCAN, and a calculation can end in one that is up to 0.1 eV per atom above the lowest, with another gap and another ranking of the magnetic orders.", "The ground state's moments on uranium are the spins alone, without the orbital moments that spin–orbit coupling brings. The real moments on uranium, and their order, may be quite different, or they may vanish.", "Spin–orbit coupling, which is left out, splits the 5f bands of uranium, and may change the band gap markedly.", "r²SCAN+rVV10 can choose the wrong magnetic order, or give one to a crystal that really has none."], "caution": "The crystal's structure or ground state is in some doubt; see the notes after the results.", "structure": {"cell": {"a": 9.917, "b": 4.477, "c": 10.449, "beta": 108.13}, "sites": [["Rb", "2e", 0.2042, 0.25, 0.2401], ["Mn", "2e", 0.0807, 0.25, 0.6029], ["U", "2e", 0.6735, 0.25, 0.1446], ["Te", "2e", 0.107, 0.25, 0.8665], ["Te", "2e", 0.5388, 0.25, 0.8306], ["Te", "2e", 0.7965, 0.25, 0.4691]], "relaxed_in": "r²SCAN+rVV10", "starting_structure": "a calculated one from the Alexandria database"}, "values": {"filled_shells": {"Rb 4p": {"electrons_per_atom": 6.0, "centre_eV": -12.33, "lower_mark_eV": -12.5, "upper_mark_eV": -11.9}, "Mn 3d": {"electrons_per_atom": 5.4, "centre_eV": -4.12, "lower_mark_eV": -5.0, "upper_mark_eV": -2.3}, "U 6d": {"electrons_per_atom": 2.2, "centre_eV": null, "lower_mark_eV": null, "upper_mark_eV": -2.0}, "U 5f": {"electrons_per_atom": 3.1, "centre_eV": -0.72, "lower_mark_eV": -2.2, "upper_mark_eV": -0.4}, "Te 5s": {"electrons_per_atom": 1.7, "centre_eV": -11.55, "lower_mark_eV": -12.4, "upper_mark_eV": -10.0}, "Te 5p": {"electrons_per_atom": 4.7, "centre_eV": -3.11, "lower_mark_eV": -4.8, "upper_mark_eV": -2.0}}, "shares_within_0.3_eV_of_the_valence_band_top_percent": {"U 5f": 75, "Te 5p": 13, "U 6d": 8, "Mn 3d": 3, "the rest": 2}, "shares_within_0.3_eV_of_the_conduction_band_bottom_percent": {"U 6d": 44, "Mn 3d": 31, "U 5f": 9, "Te 5p": 8, "Te 5s": 1, "the rest": 8}, "shares_of_the_highest_filled_state_percent": {"U 5f": 77, "Te 5p": 20, "Mn 3d": 1, "U 6d": 1, "the rest": 1}, "shares_of_the_lowest_empty_state_percent": {"U 6d": 49, "Mn 3d": 31, "Te 5p": 9, "U 5f": 2, "Te 5s": 1, "the rest": 9}}, "ground_state": {"method": "r²SCAN+rVV10", "program": "our DFT code", "energy_above_hull_meV_per_atom": 11, "magnetic_order": "antiferromagnetic"}, "notes_on_the_results": {"notes": ["Part of U 6d lies far down, among the s bands, which pull its lower mark down to −11.0 eV, and can pull its centre too, which comes out at −3.98 eV, so neither is given as a value.", "The highest energy at which Rb 4p holds most of the states is −12.06 eV, with no empty range between that and the next filled states.", "The remaining notes are on the crystal's structure and ground state.", "Calculated moments can open a gap as narrow as this crystal's in one that is really a metal, as r²SCAN's do in TaSe₂, though a real gap may also be wider."]}, "run_times": {"this_property": ["Our DFT code, r²SCAN+rVV10 single point with density of states (24 atoms, 56 k-points, 234-point k-mesh for the density of states, spin-polarised): 7.6 min on 16 vCPUs (Intel Xeon)."]}}